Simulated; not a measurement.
{"formula": "FeO(OH)", "space_group": "Pnma", "property": "infrared spectrum", "method": {"name": "r²SCAN+U (U = 2.5 eV on Fe), from the harmonic vibrations at Γ and the Born charges, with those charges from Berry phases, and with the electronic permittivity in HSE06", "program": "dft", "known_error": "In our tests of r²SCAN on 200 measured infrared and Raman lines of 41 crystals, half of the frequencies were within 1.6% and nine in ten within 7%, soft ones worst, but no intensity was compared with a measurement; none of those tests was on a magnet."}, "notes": ["In our tests HSE06's electronic permittivity was 5% below the measured one in MnO, and 7 to 25% below PBEsol+U's in four oxides.", "By symmetry, the optical modes are 8Ag + 4B1g + 8B2g + 4B3g, seen in Raman spectra alone; 7B1u + 3B2u + 7B3u, seen in infrared spectra alone; and 4Au, seen in neither.", "Only a few kinds of bond are examined in naming a mode's motion, so it may also stretch others.", "The lines are at their harmonic, transverse frequencies. Stability away from Γ wasn't calculated. Intensities are areas, averaged over directions and for a mole of the formula as it's written. A relative one has the largest as 100, and is null where symmetry forbids the line. Brackets give the direction of the field that is absorbed. Only the main shares of the kinetic energy are given.", "Harmonic stretches of bonds to H lie several per cent above the real ones.", "The remaining notes are on the crystal's structure and ground state.", "In our tests on oxides, the gap in r²SCAN with a U missed measured ones by 0.5 eV on average, and was about as often too wide as too narrow.", "r²SCAN+U can choose the wrong magnetic order, or give one to a crystal that really has none."], "structure": {"cell": {"a": 9.986, "b": 3.027, "c": 4.615}, "sites": [["Fe", "4c", 0.1464, 0.25, 0.0522], ["O", "4c", 0.3013, 0.25, 0.8001], ["O", "4c", 0.4458, 0.25, 0.3038], ["H", "4c", 0.414, 0.25, 0.1021]], "relaxed_in": "r²SCAN+U (U = 2.5 eV on Fe)", "starting_structure": "a measured one from the Crystallography Open Database"}, "values": {"infrared_active_lines": 17, "strongest_line_cm-1": 3349, "its_intensity_km_per_mol": 1515, "total_intensity_km_per_mol": 4278, "highest_polar_longitudinal_frequency_cm-1": 3421, "lines": [{"frequency_cm-1": 94, "symmetry": "Ag", "relative_intensity": null, "raman_active": true, "kinetic_energy": "Fe 70%, O 29%"}, {"frequency_cm-1": 114, "symmetry": "B3g", "relative_intensity": null, "raman_active": true, "kinetic_energy": "Fe 79%, O 21%"}, {"frequency_cm-1": 133, "symmetry": "Au", "relative_intensity": null, "raman_active": false, "kinetic_energy": "Fe 74%, O 25%"}, {"frequency_cm-1": 167, "symmetry": "B1g", "relative_intensity": null, "raman_active": true, "kinetic_energy": "Fe 89%"}, {"frequency_cm-1": 196, "symmetry": "B3u (∥ a)", "relative_intensity": 0, "raman_active": false, "kinetic_energy": "Fe 57%, O 41%"}, {"frequency_cm-1": 204, "symmetry": "B2g", "relative_intensity": null, "raman_active": true, "kinetic_energy": "Fe 69%, O 31%"}, {"frequency_cm-1": 243, "symmetry": "B1u (∥ c)", "relative_intensity": 1, "raman_active": false, "kinetic_energy": "Fe 76%, O 24%"}, {"frequency_cm-1": 250, "symmetry": "Ag", "relative_intensity": null, "raman_active": true, "kinetic_energy": "O 76%, Fe 23%"}, {"frequency_cm-1": 255, "symmetry": "B2g", "relative_intensity": null, "raman_active": true, "kinetic_energy": "Fe 73%, O 25%"}, {"frequency_cm-1": 262, "symmetry": "B2u (∥ b)", "relative_intensity": 22, "raman_active": false, "kinetic_energy": "O 75%, Fe 22%", "motion": "shifts OH groups"}, {"frequency_cm-1": 263, "symmetry": "Au", "relative_intensity": null, "raman_active": false, "kinetic_energy": "O 79%, Fe 18%", "motion": "shifts OH groups"}, {"frequency_cm-1": 286, "symmetry": "B1u (∥ c)", "relative_intensity": 7, "raman_active": false, "kinetic_energy": "O 86%"}, {"frequency_cm-1": 301, "symmetry": "B1g", "relative_intensity": null, "raman_active": true, "kinetic_energy": "O 97%", "motion": "shifts OH groups"}, {"frequency_cm-1": 303, "symmetry": "Ag", "relative_intensity": null, "raman_active": true, "kinetic_energy": "Fe 86%"}, {"frequency_cm-1": 306, "symmetry": "B3g", "relative_intensity": null, "raman_active": true, "kinetic_energy": "O 96%", "motion": "shifts OH groups"}, {"frequency_cm-1": 337, "symmetry": "B3u (∥ a)", "relative_intensity": 32, "raman_active": false, "kinetic_energy": "O 65%, Fe 35%", "motion": "stretches Fe–O"}, {"frequency_cm-1": 358, "symmetry": "B2g", "relative_intensity": null, "raman_active": true, "kinetic_energy": "O 77%, Fe 20%", "motion": "shifts OH groups"}, {"frequency_cm-1": 389, "symmetry": "B3g", "relative_intensity": null, "raman_active": true, "kinetic_energy": "O 81%, Fe 18%", "motion": "stretches Fe–O"}, {"frequency_cm-1": 391, "symmetry": "B3u (∥ a)", "relative_intensity": 2, "raman_active": false, "kinetic_energy": "O 87%", "motion": "stretches Fe–O"}, {"frequency_cm-1": 393, "symmetry": "B1u (∥ c)", "relative_intensity": 6, "raman_active": false, "kinetic_energy": "O 69%, Fe 23%", "motion": "shifts OH groups"}, {"frequency_cm-1": 394, "symmetry": "B2u (∥ b)", "relative_intensity": 32, "raman_active": false, "kinetic_energy": "O 85%", "motion": "stretches Fe–O"}, {"frequency_cm-1": 397, "symmetry": "Ag", "relative_intensity": null, "raman_active": true, "kinetic_energy": "O 96%", "motion": "shifts OH groups"}, {"frequency_cm-1": 413, "symmetry": "B2g", "relative_intensity": null, "raman_active": true, "kinetic_energy": "O 80%, Fe 17%"}, {"frequency_cm-1": 421, "symmetry": "Au", "relative_intensity": null, "raman_active": false, "kinetic_energy": "O 91%", "motion": "stretches Fe–O"}, {"frequency_cm-1": 423, "symmetry": "B1g", "relative_intensity": null, "raman_active": true, "kinetic_energy": "O 90%", "motion": "stretches Fe–O"}, {"frequency_cm-1": 450, "symmetry": "B3u (∥ a)", "relative_intensity": 2, "raman_active": false, "kinetic_energy": "O 58%, Fe 39%", "motion": "shifts OH groups"}, {"frequency_cm-1": 470, "symmetry": "B1u (∥ c)", "relative_intensity": 13, "raman_active": false, "kinetic_energy": "O 72%, Fe 19%", "motion": "shifts OH groups"}, {"frequency_cm-1": 487, "symmetry": "Ag", "relative_intensity": null, "raman_active": true, "kinetic_energy": "O 82%", "motion": "shifts OH groups"}, {"frequency_cm-1": 526, "symmetry": "B2g", "relative_intensity": null, "raman_active": true, "kinetic_energy": "O 86%", "motion": "shifts OH groups"}, {"frequency_cm-1": 550, "symmetry": "Ag", "relative_intensity": null, "raman_active": true, "kinetic_energy": "O 91%", "motion": "stretches Fe–O"}, {"frequency_cm-1": 553, "symmetry": "B1u (∥ c)", "relative_intensity": 15, "raman_active": false, "kinetic_energy": "O 94%", "motion": "stretches Fe–O"}, {"frequency_cm-1": 654, "symmetry": "B3u (∥ a)", "relative_intensity": 4, "raman_active": false, "kinetic_energy": "O 98%", "motion": "stretches Fe–O"}, {"frequency_cm-1": 677, "symmetry": "B2g", "relative_intensity": null, "raman_active": true, "kinetic_energy": "O 88%", "motion": "stretches Fe–O"}, {"frequency_cm-1": 831, "symmetry": "Au", "relative_intensity": null, "raman_active": false, "kinetic_energy": "H 95%", "motion": "turns OH groups"}, {"frequency_cm-1": 832, "symmetry": "B2u (∥ b)", "relative_intensity": 10, "raman_active": false, "kinetic_energy": "H 96%", "motion": "turns OH groups"}, {"frequency_cm-1": 911, "symmetry": "B1g", "relative_intensity": null, "raman_active": true, "kinetic_energy": "H 97%", "motion": "turns OH groups"}, {"frequency_cm-1": 912, "symmetry": "B3g", "relative_intensity": null, "raman_active": true, "kinetic_energy": "H 98%", "motion": "turns OH groups"}, {"frequency_cm-1": 921, "symmetry": "B3u (∥ a)", "relative_intensity": 14, "raman_active": false, "kinetic_energy": "H 90%", "motion": "turns OH groups"}, {"frequency_cm-1": 966, "symmetry": "B1u (∥ c)", "relative_intensity": 0, "raman_active": false, "kinetic_energy": "H 86%", "motion": "turns OH groups"}, {"frequency_cm-1": 1038, "symmetry": "Ag", "relative_intensity": null, "raman_active": true, "kinetic_energy": "H 92%", "motion": "turns OH groups"}, {"frequency_cm-1": 1039, "symmetry": "B2g", "relative_intensity": null, "raman_active": true, "kinetic_energy": "H 91%", "motion": "turns OH groups"}, {"frequency_cm-1": 3330, "symmetry": "Ag", "relative_intensity": null, "raman_active": true, "kinetic_energy": "H 94%", "motion": "stretches O–H"}, {"frequency_cm-1": 3337, "symmetry": "B2g", "relative_intensity": null, "raman_active": true, "kinetic_energy": "H 94%", "motion": "stretches O–H"}, {"frequency_cm-1": 3342, "symmetry": "B3u (∥ a)", "relative_intensity": 21, "raman_active": false, "kinetic_energy": "H 94%", "motion": "stretches O–H"}, {"frequency_cm-1": 3349, "symmetry": "B1u (∥ c)", "relative_intensity": 100, "raman_active": false, "kinetic_energy": "H 94%", "motion": "stretches O–H"}]}, "measured": ["The measured highest infrared-active phonon that isn't an LO mode is 3130 cm⁻¹, an O–H stretch, at 295 K, by infrared spectroscopy (Weckler and Lutz, European Journal of Solid State and Inorganic Chemistry, 1998).", "A measured frequency includes anharmonicity, which a harmonic one leaves out, and a mode that the measurement doesn't see can lie higher."], "ground_state": {"method": "r²SCAN+U", "program": "dft", "energy_above_hull_meV_per_atom": 0, "magnetic_order": "antiferromagnetic"}, "notes_on_the_results": {"notes": ["The Born charges, as means over directions and each element's atoms, are 3.59 for Fe, −2.11 for O and 0.63 for H. A line's dipole needn't follow from the mean Born charges, since their principal values run from −2.90 to −1.50 for O and from 0.27 to 1.34 for H."]}, "run_times": {"this_property": ["r²SCAN+U finite-difference Γ-point phonons with their ground state (16 atoms, 112 k-points, spin-polarised): 3.1 min on 16 vCPUs (AMD EPYC).", "r²SCAN+U single point with Berry-phase polarisation (16 atoms, 210 k-points, spin-polarised): 27 s on 4 vCPUs (AMD EPYC).", "r²SCAN+U single point with Berry-phase polarisation, 16 runs (16 atoms, 210 k-points, spin-polarised): 13 to 22 s each on 16 vCPUs (AMD EPYC), summing to 4.3 min.", "HSE06 single point (16 atoms, 30 k-points, spin-polarised): 20 s on 16 vCPUs (AMD EPYC).", "HSE06 DFPT permittivity and Born charges with their ground state (16 atoms, 30 k-points, further k-points of its own for the field's response, spin-polarised): 3.0 min on 16 vCPUs (AMD EPYC).", "Together these used 2.9 vCPU-hours."]}}